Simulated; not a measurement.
{"series": "Loss of a proton from Co(III) with 1 × malonate, at a net charge of q", "what_changes": "the net charge q, by protons", "about": "These values are gathered from the members' own records, and the series may have further members that aren't given here. A pair of members is compared in the methods that have both. The methods disagree on it if two put it in opposite orders, each by more than any stated margin, and it's otherwise too close to tell if one is within that margin. Signs are counted likewise. A percentage is null where the mean size is within the margin. Agreement between methods doesn't show that they're right.", "quantities": [{"quantity": "pKa, with 12 outer waters", "methods_and_checks": ["Single points in def2-TZVPD and SMD water, with any CCSD(T) in a local approximation (DLPNO) and near its basis limit, on B3LYP-D4's structures and vibrations of the lowest forms that a learned potential proposed, at 25 °C. Any CCSD(T) has ωB97M-V's outer waters. All methods share their arrangements, which scatter by about 6 kJ/mol a solute, so small differences between members may be chance. Against 183 pKa values of complexes and oxoacids that were measured, or follow from measured constants, ωB97M-V's values with 12 outer waters were 1.6 powers of ten off on average (26% of their mean size), with a mean error of −0.3. The other methods' average misses were: PBE0-D3(BJ) 2.2, r²SCAN-D4 2.6, CCSD(T) 2.1 (on 81). Between like-charged cases that differ only in the ion or the ligand, the 1548 changes were off by 55% of their measured mean size, and 90% of the 1221 of a power of ten or more had the right sign. Within one oxidation state, the 563 changes were off by 80% of their measured mean size, and 85% of the 362 of a power of ten or more had the right sign. The check of ωB97M-V, whose marks were 2 powers of ten, 50% and 85%, was missed. "], "members": [{"member": "q = +2", "note": "[Co(C₃H₃O₄)(H₂O)₅]²⁺ ⇌ [Co(C₃H₂O₄)(H₂O)₄]⁺ + H₂O + H⁺. Its record lists a doubt.", "ωB97M-V": -4.7, "PBE0-D3(BJ)": -6.4, "r²SCAN-D4": -7.2, "CCSD(T)": -7.7}, {"member": "q = +1", "note": "[Co(C₃H₂O₄)(H₂O)₄]⁺ ⇌ [Co(C₃H₂O₄)(OH)(H₂O)₃] + H⁺. Its record lists a doubt.", "ωB97M-V": 5.5, "PBE0-D3(BJ)": 5.2, "r²SCAN-D4": 4.4, "CCSD(T)": 5.9}], "agreement": {"margin": 0.5, "all methods": {"on_each_member's_sign": {"agree": 2, "disagree": 0}, "on_each_pair's_order": {"agree": 1, "disagree": 0}}, "PBE0-D3(BJ) against ωB97M-V": {"on_each_member's_sign": {"agree": 2, "disagree": 0}, "on_each_pair's_order": {"agree": 1, "disagree": 0}, "mean_difference": -1.0, "mean_absolute_difference_as_percent_of_the_mean_size": 19.6, "mean_absolute_difference_in_changes_between_members_as_percent_of_their_mean_size": 13.7}, "r²SCAN-D4 against ωB97M-V": {"on_each_member's_sign": {"agree": 2, "disagree": 0}, "on_each_pair's_order": {"agree": 1, "disagree": 0}, "mean_difference": -1.8, "mean_absolute_difference_as_percent_of_the_mean_size": 35.3, "mean_absolute_difference_in_changes_between_members_as_percent_of_their_mean_size": 13.7}, "CCSD(T) against ωB97M-V": {"on_each_member's_sign": {"agree": 2, "disagree": 0}, "on_each_pair's_order": {"agree": 1, "disagree": 0}, "mean_difference": -1.3, "mean_absolute_difference_as_percent_of_the_mean_size": 33.3, "mean_absolute_difference_in_changes_between_members_as_percent_of_their_mean_size": 33.3}}}, {"quantity": "pKa, with no outer waters", "methods_and_checks": ["Single points in def2-TZVPD and SMD water, with any CCSD(T) in a local approximation (DLPNO) and near its basis limit, on B3LYP-D4's structures and vibrations of the lowest forms that a learned potential proposed, at 25 °C. Each species' form was chosen by ωB97M-V, allowing for outer waters, and so needn't be its lowest without them, or in another method. Against 184 pKa values of complexes and oxoacids that were measured, or follow from measured constants, ωB97M-V's values with no outer waters were 3.7 powers of ten off on average (61% of their mean size), with a mean error of −1.6. The other methods' average misses were: PBE0-D3(BJ) 3.7, r²SCAN-D4 3.6, LC-ωPBE-D3(BJ) 3.8, CCSD(T) 4.3 (on 98). Between like-charged cases that differ only in the ion or the ligand, the 1583 changes were off by 91% of their measured mean size, and 87% of the 1256 of a power of ten or more had the right sign. Within one oxidation state, the 564 changes were off by 118% of their measured mean size, and 85% of the 363 of a power of ten or more had the right sign. The check of ωB97M-V, whose marks were 2 powers of ten, 50% and 85%, was missed. "], "members": [{"member": "q = +2", "note": "[Co(C₃H₃O₄)(H₂O)₅]²⁺ ⇌ [Co(C₃H₂O₄)(H₂O)₄]⁺ + H₂O + H⁺. Its record lists a doubt.", "ωB97M-V": -7.8, "PBE0-D3(BJ)": -5.4, "r²SCAN-D4": -6.9, "LC-ωPBE-D3(BJ)": -6.0, "CCSD(T)": -9.2}, {"member": "q = +1", "note": "[Co(C₃H₂O₄)(H₂O)₄]⁺ ⇌ [Co(C₃H₂O₄)(OH)(H₂O)₃] + H⁺. Its record lists a doubt.", "ωB97M-V": 0.8, "PBE0-D3(BJ)": 3.6, "r²SCAN-D4": 2.3, "LC-ωPBE-D3(BJ)": 3.5, "CCSD(T)": 2.8}], "agreement": {"margin": 0.5, "all methods": {"on_each_member's_sign": {"agree": 2, "disagree": 0}, "on_each_pair's_order": {"agree": 1, "disagree": 0}}, "PBE0-D3(BJ) against ωB97M-V": {"on_each_member's_sign": {"agree": 2, "disagree": 0}, "on_each_pair's_order": {"agree": 1, "disagree": 0}, "mean_difference": 2.6, "mean_absolute_difference_as_percent_of_the_mean_size": 60.5, "mean_absolute_difference_in_changes_between_members_as_percent_of_their_mean_size": 4.7}, "r²SCAN-D4 against ωB97M-V": {"on_each_member's_sign": {"agree": 2, "disagree": 0}, "on_each_pair's_order": {"agree": 1, "disagree": 0}, "mean_difference": 1.2, "mean_absolute_difference_as_percent_of_the_mean_size": 27.9, "mean_absolute_difference_in_changes_between_members_as_percent_of_their_mean_size": 7.0}, "LC-ωPBE-D3(BJ) against ωB97M-V": {"on_each_member's_sign": {"agree": 2, "disagree": 0}, "on_each_pair's_order": {"agree": 1, "disagree": 0}, "mean_difference": 2.25, "mean_absolute_difference_as_percent_of_the_mean_size": 52.3, "mean_absolute_difference_in_changes_between_members_as_percent_of_their_mean_size": 10.5}, "CCSD(T) against ωB97M-V": {"on_each_member's_sign": {"agree": 2, "disagree": 0}, "on_each_pair's_order": {"agree": 1, "disagree": 0}, "mean_difference": 0.3, "mean_absolute_difference_as_percent_of_the_mean_size": 39.5, "mean_absolute_difference_in_changes_between_members_as_percent_of_their_mean_size": 39.5}}}]}